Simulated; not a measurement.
{"formula": "YSc5N6", "space_group": "C2/m", "property": "point defect", "of": {"defect": "Sc on Y's site"}, "method": {"name": "r²SCAN supercell at one k-point, searched from several starting structures in PBEsol, relaxed in VASP, given its energies by single points in our DFT code, corrected for its size, and set against HSE06's band edges", "program": "VASP 6.6.1 for the supercells' structures, with our DFT code for their energies, our DFT code for the band edges and the permittivity, and pydefect 0.10.1 for the correction", "known_error": "This sort of defect wasn't checked systematically, but donors' levels deeper than 0.1 eV were 0.4 eV from measured ones on average, and anion vacancies' 0.6 eV; formation energies were 0.5 eV off for Schottky and Frenkel pairs, nearly all in halides, and a like calculation of neutral oxygen vacancies was 0.8 eV off. All those tests but the oxygen vacancies' had VASP's energies for the supercells, and not our DFT code's. The cells weren't relaxed again in our DFT code, which would usually change the energies only slightly."}, "notes": ["Charges from +2 to −2 were calculated, in a supercell of 72 atoms whose images lie 9.7 Å apart. There, at one mean-value k-point, away from Γ, VASP relaxed 15 defect structures with PBEsol, and then, with r²SCAN, the best at each charge that the defect held. A relaxation stops, often at its first step in the second functional, once it is predicted to gain under 4 meV more in the first or 8 meV in the second, and that gain is counted. One that runs out of steps may have up to 50 meV left. The size correction (after Kumagai and Oba) uses a static permittivity of 61 to 68 by axis.", "Where Sc has a partly filled d or f shell, its levels are less sure, since r²SCAN misplaces such a shell.", "N₂ is taken as no richer than at 1000 K and 1 bar, and all else is at 0 K.", "An electron that might trap itself beside it wasn't sought. Only the nearest neighbours are listed, so longer bonds may be left out."], "caution": "Some of these results are doubtful; see the notes after them.", "structure": {"cell": {"a": 5.6, "b": 9.701, "c": 5.595, "beta": 109.46}, "sites": [["Y", "2a", 0, 0, 0], ["Sc", "2d", 0, 0.5, 0.5], ["Sc", "4g", 0, 0.3337, 0], ["Sc", "4h", 0, 0.1689, 0.5], ["N", "4i", 0.2582, 0, 0.7446], ["N", "8j", 0.2434, 0.3284, 0.7453]], "relaxed_in": "r²SCAN", "starting_structure": "a calculated one from the Alexandria database"}, "values": {"host_band_gap_eV": 0.95, "stable_charges": [0], "transition_levels": [], "formation_energy_with_fermi_level_at_valence_band_top_eV": {"0": -0.34}, "formation_energy_with_fermi_level_in_mid_gap_eV": -0.34, "growth_for_these_energies": {"favours_the_defect": "most", "chemical_potentials_from_elements_at_0_K_eV": {"Sc": -3.33, "Y": -2.89}, "in_equilibrium_with": ["the phases into which the crystal would decompose, in its place", "solid ScN from the Materials Project", "solid YN from the Materials Project"]}}, "ground_state": {"method": "r²SCAN", "program": "our DFT code", "energy_above_hull_meV_per_atom": 39, "magnetic_order": "none"}, "notes_on_the_results": {"notes": ["Its formation energy is below zero at every Fermi level, so either the crystal takes up this defect in bulk, or a competing phase that would limit it isn't listed.", "Aligned by the mean electrostatic potential, HSE06's valence-band top lies 0.40 eV below r²SCAN's, and its conduction-band bottom 0.18 eV above r²SCAN's, whose gap is 0.37 eV with the supercell's settings. Unless it is said below, a deep level stays put while those edges move, so its depth changes by that edge's shift.", "The formation energies and levels are from single points in our DFT code with r²SCAN, at the same k-point, on the structures that VASP relaxed: the perfect cell's and the defect's at charges of +2 and 0. The elements' energies are our DFT code's too, as the chemical potentials are. The structures, the spins and the orbitals that decide which states count are VASP's. So are r²SCAN's own gap and band edges above.", "The defect is neutral at every Fermi level, with no level in the gap.", "At a charge of 0, it has 6 N at 2.27 Å, where Y had 6 N at 2.35 Å.", "These energies put the crystal 39 meV per atom above its competing phases of other formulas, so it is taken as level with them, which narrows the chemical potentials' range or fixes them.", "With the Fermi level at the valence-band top, the formation energy is 2.50 eV at a charge of +2. By these runs that charge is never stable, and in a larger cell the defect may not keep it.", "The remaining notes are on the crystal's structure and ground state.", "In r²SCAN, a gap as narrow as this crystal's is often half the real one, or less."]}, "run_times": {"this_property": ["Our DFT code, r²SCAN single point (12 atoms, 4×4×4 k-mesh): 7 s on 4 vCPUs (Intel Xeon 6975P-C).", "Our DFT code, HSE06 single point with band energies (12 atoms, 5×5×5 k-mesh, bands at 2 k-points): 1.9 min on 16 vCPUs (Intel Xeon).", "Our DFT code, r²SCAN single point with band energies (12 atoms, 135 k-points, bands at 4 k-points): 12 s on 4 vCPUs (Intel Xeon 6975P-C).", "Our DFT code, r²SCAN DFPT Γ-point phonons, permittivity and Born charges with their ground state (12 atoms, 180 k-points, 8×8×8 k-mesh for the density and further k-points of its own for the field's response): 1.9 min on 16 vCPUs (AMD EPYC).", "pydefect, finite-size charge corrections, 13 runs: 2 to 3 s each on 4 vCPUs (AMD EPYC), summing to 36 s.", "Our DFT code, r²SCAN single point, 3 runs (72 atoms, 1 k-point): from 20 s to 25 s on 4 vCPUs (Intel Xeon), summing to 67 s.", "Its runs, timed or not, include those on the perfect crystal, and any on an element, but not those behind its hull of competing phases."]}}